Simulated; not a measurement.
{"molecule": "Si2H4", "what": "The cross section and rate for the ionisation of disilene by electrons, with its polarisability, in the gas", "formula": "H4Si2", "smiles": "[SiH2]=[SiH2]", "about": "Each species is calculated as one molecule in vacuum, in its lowest form found. Molecules are chosen to fill series, and some have never been made.", "series": ["The ions of the hydrides E2H4 of groups 14 and 15, in the gas", "The ions of Si2Hₙ, in the gas"], "method": {"structure": "The lowest form found of the neutral, a singlet, from starts that the learned potential OrbMol-v2 proposed. It was relaxed in ωB97X-D3(BJ), in PySCF.", "cross_section": "The binary-encounter-Bethe (BEB) model of Kim and Rudd (Phys. Rev. A 50, 3954), a formula with no fitted constant, on the binding and kinetic energies of Hartree–Fock orbitals from PySCF 2.15.1. Those are in def2-TZVP. The level with the largest share (97%) of the orbital that ωB97X-D3(BJ)'s ion lacks is moved to ωB97M-V's vertical ionisation energy, as is any that lies above that, and the others keep Hartree–Fock's energies, which are often too deep. The rates depend strongly on those levels, so they're rougher than the peak. It's the total over all the ions that a collision gives, but leaves out excitation followed by autoionisation. Orbitals of like energies are listed together. Atoms beyond Ne have that basis uncontracted, and SBKJC core potentials, after Huo and Kim (Chem. Phys. Lett. 319, 576). Ionisation from those cores is left out.", "on_G₀W₀'s_levels": "The same sum, on ωB97X-D3(BJ)'s orbitals in that basis, with their binding energies from PySCF's G₀W₀ (density-fitted, by analytic continuation), and with no level moved. Each estimates a band of the photoelectron spectrum, without spin–orbit coupling, though beyond about 20 eV a real band often breaks up into satellites. Levels that DFT puts deeper than 40 eV only keep DFT's energies, and are marked so. A level's make-up is Löwdin's, in the free atoms' orbitals.", "dipole_and_polarisability": "ωB97M-V without its VV10 term, in PySCF, with all electrons in x2c-TZVPPall and diffuse functions. The polarisability is the electronic part alone, from the dipole in small static fields."}, "checks_against_measurements": ["On 13 measured peak cross sections of main-group molecules (etchants, CO2 and halides of Si, Ga, Ge and Sn), BEB on Hartree–Fock's levels is off by a mean of 1.54 Å² (20.6%), and it misses the limits that were set beforehand (20% in values, 50% in their differences, and 85% of those with the right sign). Its mean signed error is -9.8%, and its largest is 3.71 Å². Its differences between related molecules are 38% off, and 10 of the 11 that are clearly not zero have the right sign. On those 13, BEB on G₀W₀'s levels is off by 22.7%, and misses the limits too. On 7 more (alcohols, oxides of nitrogen and C2H2), which are too few to judge, the two are off by 12.5% and 20.6%, or 16.1% and 19.5% with a rough value for SiMe4.", "The rates, and the cross sections away from the peak, aren't checked.", "On 240 measured photoelectron bands up to 20 eV, of 50 small closed-shell molecules with no metal (matched in order), G₀W₀ is off by a mean of 0.24 eV (1.6%) and at most 1.0 eV, which passes the limit of 3% that was set beforehand. On 58 measured first bands of closed shells, many with heavy atoms, G₀W₀ is off by a mean of 0.15 eV (1.3%) and at most 0.5 eV, which passes the limit of 3% that was set beforehand. Radicals' aren't checked.", "On 16 measured polarisabilities (of hydrides, halides, three metallocenes and OsO4), ωB97M-V is off by a mean of 0.31 Å³ (3.6%), which passes the limit of 6% that was set beforehand, as do its trends. Its mean signed error is -2.2%, and its largest is 0.93 Å³. Its differences between related molecules are 11% off, and 23 of the 23 that are clearly not zero have the right sign."], "vertical_ionisation_energy_eV": {"ωB97M-V": 7.96, "PBE0-D3(BJ)": 7.96, "r²SCAN-D4": 7.99, "B2GP-PLYP-D3(BJ)": 7.93, "CCSD(T)": 8.14}, "Hartree–Fock_orbitals_[binding_eV,kinetic_eV,electrons]": [[7.6, 9.4, 2, "moved to the ionisation energy"], [12.4, 14.7, 2], [13.4, 15.3, 2], [14.1, 13.8, 2], [17.7, 10.8, 2], [20.5, 7.7, 2]], "BEB_cross_section_Å²": {"8 eV": 0.015, "10 eV": 0.864, "12 eV": 1.6, "15 eV": 2.93, "20 eV": 5.09, "30 eV": 7.74, "50 eV": 9.03, "70 eV": 8.8, "100 eV": 7.97, "200 eV": 5.71, "500 eV": 3.1, "1000 eV": 1.82}, "its_peak": {"eV": 53, "Å²": 9.04}, "BEB_rate_coefficient_for_Maxwellian_electrons_m³_per_s": {"kT = 2 eV": {"value": 8.7e-16, "with_the_methods'_highest_and_lowest_ionisation_energies": [7.8e-16, 8.9e-16]}, "kT = 3 eV": {"value": 4.7e-15, "with_the_methods'_highest_and_lowest_ionisation_energies": [4.3e-15, 4.8e-15]}, "kT = 5 eV": {"value": 2.2e-14, "with_the_methods'_highest_and_lowest_ionisation_energies": [2.1e-14, 2.2e-14]}, "kT = 10 eV": {"value": 8.5e-14, "with_the_methods'_highest_and_lowest_ionisation_energies": [8.2e-14, 8.5e-14]}}, "on_G₀W₀'s_levels": {"G₀W₀_levels_[binding_eV,kinetic_eV,electrons,make-up]": [[8.0, 9.8, 2, "97% Si 3p"], [11.9, 14.7, 2, "63% Si 3p, 30% H 1s"], [12.7, 15.5, 2, "62% H 1s, 35% Si 3p"], [13.4, 13.7, 2, "53% H 1s, 43% Si 3p"], [16.4, 10.7, 2, "45% H 1s, 35% Si 3s"], [18.4, 7.6, 2, "66% Si 3s, 27% H 1s"]], "BEB_cross_section_Å²": {"10 eV": 0.825, "12 eV": 1.56, "15 eV": 3.12, "20 eV": 5.55, "30 eV": 8.38, "50 eV": 9.67, "70 eV": 9.38, "100 eV": 8.46, "200 eV": 6.03, "500 eV": 3.26, "1000 eV": 1.91}, "its_peak": {"eV": 52, "Å²": 9.68}, "BEB_rate_coefficient_for_Maxwellian_electrons_m³_per_s": {"kT = 2 eV": 8.7e-16, "kT = 3 eV": 4.8e-15, "kT = 5 eV": 2.3e-14, "kT = 10 eV": 9.1e-14}, "agreement": "Its first level, at 8.00 eV, is 1% above ωB97M-V's vertical ionisation energy. Its peak is 7% above that on Hartree–Fock's levels, and its rate at kT = 3 eV is 3% above theirs."}, "in_ωB97M-V": {"dipole_moment_D": 0.0, "mean_polarisability_Å³": 11.1}, "atoms_in_ωB97X-D3(BJ)_Å": "Si 0.000 0.000 0.000; Si 2.087 -0.159 0.269; H -0.942 0.045 1.134; H -0.617 0.076 -1.338; H 3.026 -0.200 -0.868; H 2.709 -0.229 1.605", "run_times": ["ωB97X-D3(BJ) relaxations of a neutral species, with its vibrations, and its single points in four functionals and with spin–orbit coupling, and its ions at that structure, its Hartree–Fock orbitals and its dipole in small fields, in PySCF (6 atoms): 91 s on 4 vCPUs (AMD EPYC).", "ωB97X-D3(BJ) single points of a neutral and its cation, with the neutral's Hartree–Fock orbitals and G0W0 levels, in PySCF (6 atoms): 14 s on 4 vCPUs (AMD EPYC)."]}